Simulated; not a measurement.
{"formula": "SmCoC2", "space_group": "Cc", "property": "electric field gradients and quadrupole couplings", "method": {"name": "r²SCAN", "program": "our DFT code", "known_error": "In our tests on 74 crystals, none a known magnet or with a U, 83 quadrupole couplings lay typically 10% from the measured ones, but small ones can be far off, and in four salts with nearly degenerate d orbitals Fe's Mössbauer splittings were mostly 1.6 to 3 times too large."}, "notes": ["The gradients are for atoms at rest. Vzz is the tensor's principal value of largest size. A coupling is the size of eQVzz/h, for the isotope's tabulated quadrupole moment Q (Stone, IAEA, INDC(NDS)-0833, 2021). A site's number counts its element's sites in the structure's order.", "The gradients are those of the magnetic state, whose order, uneven filling of the orbitals or slight distortion can give a site a gradient or an asymmetry that the structure's symmetry forbids. Where it makes a site's atoms differ, the largest is given. An NQR line leaves out the hyperfine field of that order, which would split it.", "In our tests on five metals of lanthanides with 4f in the core, each relaxed in both codes, our DFT code's and VASP's gradients at atoms other than the lanthanide and Pt differed by up to a quarter, and small ones and their asymmetries by more.", "Any hyperfine field from the 4f moments of Sm is left out.", "The remaining notes are on the crystal's structure and ground state.", "Sm is calculated as trivalent, with its 4f electrons held in the core, so their moment and levels are left out. Its PAW file is pslibrary's, regenerated with an added f projector that was set by agreement with VASP."], "caution": "Some of these results are doubtful; see the notes after them.", "values": {"sites": {"Sm": {"Vzz_1e21_V_per_m2": null}, "Co": {"Vzz_1e21_V_per_m2": -4.44, "asymmetry": 0.68, "Vzz_axis": "towards a neighbouring C", "isotope": "59Co", "quadrupole_coupling_size_MHz": 45.1, "highest_NQR_line_MHz": 9.18}, "C1": {"Vzz_1e21_V_per_m2": -2.6, "asymmetry": 0.88}, "C2": {"Vzz_1e21_V_per_m2": 2.96, "asymmetry": 0.9}}}, "structure": {"cell": {"a": 5.275, "b": 5.281, "c": 7.324, "beta": 101.41}, "sites": [["Sm", "4a", 0, 0.0711, 0], ["Co", "4a", 0.0564, 0.4301, 0.6952], ["C", "4a", 0.3281, 0.1816, 0.7736], ["C", "4a", 0.4828, 0.0752, 0.9281]], "relaxed_in": "r²SCAN", "starting_structure": "a calculated one from the Materials Project"}, "ground_state": {"method": "r²SCAN", "program": "our DFT code", "energy_above_hull_meV_per_atom": 0, "magnetic_order_without_4f_moments": "antiferromagnetic", "kind_of_order_is_decided_in_this_method": false}, "notes_on_the_results": {"notes": ["In 10²¹ V/m², Vzz comes out as +4.3 (asymmetry 0.83) at Sm. That isn't given as a value, since the 4f electrons are frozen as a round shell, which leaves out their own gradient.", "By Löwdin's projections, Co's d orbitals hold 7.84 electrons, and dxy + dx²−y² − (dxz + dyz)/2 − dz² is +0.15, with z along the axis of Vzz. These counts move charge from anions to cations, so they compare only between sites with like neighbours, and to about 0.03 electron. A positive imbalance makes Vzz more positive, but uneven p orbitals, which aren't counted, often outweigh it.", "At C1 and C2, a coarser mesh of k-points may change the gradient by up to a quarter, or by 0.04 × 10²¹ V/m² where it is small.", "Where the asymmetry is near 1, Vzz's sign and axis say little.", "The remaining notes are on the crystal's structure and ground state.", "The magnetic order is undecided, since the lowest states are too close to rank with confidence. Only some starts reach its moments, and DFT often gives such a metal moments that the real one lacks, so this one's may not be real."]}, "run_times": {"this_property": ["Our DFT code, r²SCAN single point with electric field gradients, 2 runs (16 atoms, spin-polarised): 49 s (450 k-points) and 89 s (960 k-points) on 16 vCPUs (AMD EPYC).", "Our DFT code, r²SCAN single point (16 atoms, 490 k-points, spin-polarised): 71 s on 16 vCPUs (AMD EPYC).", "Together these used 56 vCPU-minutes."]}}